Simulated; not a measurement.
{"formula": "Al(OH)2Br·2H2O", "space_group": "C2/c", "property": "Bader charges", "method": {"name": "r²SCAN+rVV10, with Bader's analysis of the density", "program": "our DFT code", "known_error": "In our tests on over 100 crystals, our DFT code's and VASP's mean charges of an element differed by 0.01 e in the median, and by about 0.3 e at most, in perchlorates, where our DFT code's match a calculation with all the electrons."}, "notes": ["Sites are numbered by element in the order of the structure's list, and are given only where an element's atoms differ by 0.05 e or more.", "A Bader charge is not an oxidation state: in a salt it's usually smaller, and in an alloy it also counts how the atoms share the space.", "Our own script averages the atoms' charges, and gives any maximum of the density on a bond between two like atoms of a non-metal or metalloid to those atoms.", "The remaining notes are on the crystal's structure and ground state.", "The gap in r²SCAN+rVV10 is typically 20 to 30% too narrow, by our tests."], "values": {"mean_charges_e": {"Al": 2.61, "O": -1.39, "H": 0.61, "Br": -0.71}, "charges_of_unlike_sites_e": {"O1": -1.49, "O2": -1.3}, "mean_basin_volumes_Å3": {"Al": 3.1, "O": 16.5, "H": 2.3, "Br": 42.8}}, "structure": {"cell": {"a": 9.068, "b": 13.168, "c": 5.142, "beta": 122.93}, "sites": [["Al", "4e", 0, 0.0502, 0.25], ["O", "8f", 0.1312, 0.0403, 0.6764], ["O", "8f", 0.1448, 0.1639, 0.2708], ["H", "8f", 0.0902, 0.2162, 0.1094], ["H", "8f", 0.2386, 0.0741, 0.8271], ["H", "8f", 0.2576, 0.1493, 0.2962], ["Br", "4e", 0, 0.6553, 0.25]], "relaxed_in": "r²SCAN+rVV10", "starting_structure": "a measured one from the Crystallography Open Database"}, "ground_state": {"method": "r²SCAN+rVV10", "program": "our DFT code", "energy_above_hull_meV_per_atom": 3, "magnetic_order": "none"}, "notes_on_the_results": {"notes": ["The basins leave out 3% of the cell, where the density is under 0.001 electrons per bohr³."]}, "run_times": {"this_property": ["Our DFT code, r²SCAN+rVV10 single point with Bader charges (24 atoms, 160 k-points): 11 s on 16 vCPUs (AMD EPYC)."]}}